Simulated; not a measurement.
{"property": "capture of carriers at a defect's level", "host": "4H-SiC", "formula": "SiC", "space_group": "P6_3mc", "defect": "Cl on a site of C next to Ga on a site of Si", "symbol": "Cl_C–Ga_Si", "level": "(-1/-2)", "lies_on": "the hexagonal site of C and the quasi-cubic site of Si", "series": ["Capture at the levels of Cl_C–Ga_Si in 4H-SiC", "Capture at the (-1/-2) level of Cl_C in 4H-SiC, alone and with a neighbouring defect", "Capture at the (-1/-2) level of Ga_Si in 4H-SiC, alone and with a neighbouring defect"], "method": "Every value is calculated by DFT, and not measured, in our plane-wave PAW DFT code. Each is under its method's name: the screened hybrid HSE06; DD-r²SCAN, which is r²SCAN with a share of 1/ε∞ = 0.151 of unscreened exact exchange; the middle-range hybrid HISS; or plain r²SCAN, whose gap is too narrow. The cell has 160 sites, on r²SCAN's lattice, with a shifted 2×2×2 k-mesh and smooth cutoffs centred on 390 eV (HSE06, DD-r²SCAN, HISS and r²SCAN). Each charge's start came from a search of many sites, shapes and spins in r²SCAN and HSE06, on an earlier build. HSE06 relaxed those starts. To find two states that a downhill path joins, one charge's structure is then given the other charge and relaxed. Each method relaxed both states at those spins, and followed each along the line through the minima, with closed shells kept unpolarised. Lower electronic states were searched for at both minima's structures, and not at the other points. The points take a looser SCF tolerance than the default, which moved a test's energy by under 0.2 meV. Where the carrier leaves its orbital on the defect, the difference of the two curves is extended as a straight line. Levels have Kumagai and Oba's correction (Phys. Rev. B 89, 195205), and count from that method's own band edges. The ions beyond the cell are added, as a second vibration that a point charge displaces, to the relaxation energies, Huang–Rhys factors, light, barriers and cross-sections. Cross-sections follow Alkauskas, Yan and Van de Walle (Phys. Rev. B 90, 075202), on each method's anharmonic curves. All take HSE06's electron–phonon coupling with the bands within 26 meV of the edge, uncorrected for the cell's charge, and a point charge's Sommerfeld factor at HSE06's harmonic mean mass. That analysis is by our own code. There is no spin–orbit coupling, dispersion term, vibrational entropy or narrowing of the gap by vibrations.", "lab_check": {"result": "This kind missed most of the marks that were set before it was compared with measurements. Only its levels passed. The figures are HSE06's, mostly for Si, Ge and GaN, and no gate oxide or silicon nitride was checked.", "levels": "Passed in HSE06 and DD-r²SCAN, and missed in the other two. 55 of 57 were found, and missed by 0.13 eV on average (10% of the gap), and by up to 0.67. DD-r²SCAN's missed by 0.13, HISS's by 0.18 and r²SCAN's by 0.28. Differences within a host missed by 0.14 eV, which is 90% of their mean size, though those over 0.2 eV had the right sign in 93% of pairs. The only three in oxides (Ga₂O₃ and ZnO) were all about 0.4 eV too shallow (34 to 71% of their depth). HSE06's gaps of GaN and AlN are 8% too narrow, and the other hybrids' 5 to 16% too wide. Oxides' gaps may be further off.", "relaxation_energies": "Missed. 20 were too large by 0.17 eV on average (53% of the measured mean), as an offset and not a factor, and the other hybrids' were larger still. In GaN about 0.07 eV of that comes from how the measured ones are defined. Changes within a host were good to 28%, and those over 0.1 eV had the right sign in 96% of pairs. Ten phonon energies were 37% too low, largely as they leave out the ions beyond the cell.", "light": "Missed. All 16 energies were too low, by 0.45 eV on average (17%; DD-r²SCAN's missed by 12% and HISS's by 11%) and by up to 1.3 in ZnO, though changes over 0.2 eV within a host all had the right sign. Ten widths in GaN were within 11% on average, but their order was unreliable.", "cross_sections": "Missed badly. 30 of 44 got a value. The 16 that release under three times their relaxation energy were off by a median factor of 10, and by up to 10⁵. The other 14 were off by a median factor of about 6,000, and by up to 10¹⁰ or more, nearly all too low, as were all 7 at attractive centres.", "barriers": "Missed. The cross-sections' own had a value for only 11, which missed by 0.02 eV on average, or as much as their size. Of the 16 classical barriers on the curves, 8 were under 0.1 eV, and the rest were 0.12 to 2.3 eV. So a high barrier or a small cross-section here doesn't show that the real capture is slow."}, "known_error": "A random sample, of 69 levels of 25 defects, was repeated in HSE06 in a cell about twice as large, at one k-point. In gaps over 2 eV the levels moved by 0.3% of the gap on average, the relaxation energies by 1.5% of their mean and the barriers by 5% of theirs. In narrower gaps those were 1.3%, 7% and 27%, the last mostly in a few cases. Cross-sections typically moved under twofold, but at worst by over 10⁵ (in Ge). By the later, fuller set of those repeats, about one in nine distances between the minima, and one in seven Huang–Rhys factors, moved by 10% or more. Searching 26 crossings in all coordinates changed their barriers by about 20% of their mean, and lowered 5 by over 0.1 eV. In a small cell, VASP's HSE06 repeated 172 sums of the two relaxation energies to 0.3% of their mean in the wider gaps, and to 0.5% in the narrower. In one more it ended in another electronic state, and was 55% higher. A barrier that rests on an extended curve is rough. Searching 61 defects again, with three times the random moves, found a lower state at 7 of their 183 stable charges (4%).", "definitions": "Q is the mass-weighted distance along the straight line from the higher charge's minimum (x = 0) to the lower's (x = 1). A charge's relaxation energy is its energy at the other's structure above its own minimum. Its phonon energy is from the cell's curvature along Q about that minimum, and its Huang–Rhys factor counts the phonons in its relaxation. A barrier on the curves is the least classical energy at which the two states meet, with the carrier at its band's edge. Tunnelling or a crossing off the line can make a real activation energy far lower, and a repulsive centre's field adds to it. Marcus's is (released − λ)²/4λ, for the mean relaxation energy λ, where the two are within twofold. A capture is inverted if it releases more than the final charge's relaxation energy. Light's energies are vertical ones, between the level and that band's edge. They're given where they lie in the gap and both charges keep the carrier on the defect, and don't show that it glows. A width is at half height, for a Gaussian. It takes one vibration along the line for all those in the cell, and so is narrower than they would give wherever soft and stiff ones both take part. A cross-section is for direct capture by many phonons alone, into one final structure, and is the coefficient over √(3kT/m), with the density-of-states mass. It leaves out capture through excited or hydrogen-like states, other vibrations, Auger capture and light, so a real one can be far larger. The carrier is taken to be in its band, though many oxides trap holes by themselves. A host's atom between the sites, with an empty site beside it, has sometimes just swung aside by about 1 Å, with its bonds whole. A small v is a vacancy.", "notes_with_values_in_HSE06_unless_they_name_another_method": ["Some of these results are doubtful; see the notes after them."], "band_gap_eV": {"HSE06": 3.14, "DD-r²SCAN": 3.5, "HISS": 3.68, "r²SCAN": 2.61}, "level_above_valence_band_eV": {"HSE06": 3.12, "DD-r²SCAN": 3.3, "HISS": 3.52, "r²SCAN": 2.71}, "distance_between_the_minima_u½Å": {"HSE06": 1.06, "DD-r²SCAN": 1.06, "HISS": 1.08, "r²SCAN": 1.03}, "longest_move_of_an_atom_Å": {"HSE06": 0.15, "DD-r²SCAN": 0.14, "HISS": 0.14, "r²SCAN": 0.14}, "part_of_each_relaxation_energy_from_ions_beyond_the_cell_eV": 0.09, "states": [{"charge": -1, "net_spin_μB": 1, "structure_in_HSE06": "One Cl lies on a 4-fold site of C, with 3 Si at 2.15 to 2.61 Å and 1 Ga at 2.32 Å. One Ga lies 0.34 Å from a 4-fold site of Si, with 3 C at 1.94 Å and 1 Cl at 2.32 Å. Those two atoms are 2.32 Å apart. Of the host's other atoms, these have drawn together: Si–Si from 3.08 to 2.48 Å, Si–Si from 3.08 to 2.49 Å and Si–Si from 3.08 to 2.47 Å.", "relaxation_energy_eV": {"HSE06": 0.54, "DD-r²SCAN": 0.59, "HISS": 0.64, "r²SCAN": 0.5}, "phonon_energy_meV": {"HSE06": 54, "DD-r²SCAN": 58, "HISS": 60, "r²SCAN": 54}, "Huang_Rhys_factor": {"HSE06": 9.1, "DD-r²SCAN": 9.4, "HISS": 10.0, "r²SCAN": 8.4}}, {"charge": -2, "net_spin_μB": 0, "structure_in_HSE06": "One Cl lies on a 4-fold site of C, with 3 Si at 2.13 to 2.60 Å and 1 Ga at 2.30 Å. One Ga lies 0.32 Å from a 4-fold site of Si, with 3 C at 1.94 Å and 1 Cl at 2.30 Å. Those two atoms are 2.30 Å apart. Of the host's other atoms, these have drawn together: Si–Si from 3.08 to 2.49 Å, Si–Si from 3.08 to 2.49 Å, Si–Si from 3.08 to 2.50 Å, Si–Si from 3.08 to 2.47 Å and Si–Si from 3.08 to 2.48 Å, and 1 more pairs.", "relaxation_energy_eV": {"HSE06": 0.39, "DD-r²SCAN": 0.44, "HISS": 0.49, "r²SCAN": 0.36}, "phonon_energy_meV": {"HSE06": 56, "DD-r²SCAN": 59, "HISS": 62, "r²SCAN": 54}, "Huang_Rhys_factor": {"HSE06": 6.2, "DD-r²SCAN": 6.7, "HISS": 7.2, "r²SCAN": 5.7}}], "electron_capture": {"reaction": "Cl_C–Ga_Si(-1) + e⁻ → Cl_C–Ga_Si(-2)", "centre": "repulsive", "energy_released_eV": {"HSE06": 0.02, "DD-r²SCAN": 0.2, "HISS": 0.16, "r²SCAN": -0.1}, "barrier_on_the_curves_eV": {"DD-r²SCAN": 0.04, "HISS": 0.07}, "Marcus's_barrier_eV": {"HSE06": 0.11, "DD-r²SCAN": 0.05, "HISS": 0.07, "r²SCAN": 0.16}, "absorbed_light_that_frees_the_carrier_eV": {"HSE06": 0.56, "DD-r²SCAN": 0.79, "HISS": 0.8, "r²SCAN": 0.4}, "direct_multiphonon_cross_section_at_300_K_cm²": {"HSE06": 5.4e-18, "DD-r²SCAN": 8.8e-17, "HISS": 2.9e-17, "r²SCAN": 2.8e-19}, "its_range_among_the_hybrids_in_decades": 1.2, "in_HSE06": {"coupling_eV_per_u½Å": 0.12, "coupling_taken_at": "Cl_C–Ga_Si(-2)", "Sommerfeld_factor_at_300_K": 0.014, "coefficient_at_300_K_cm³_per_s": 1.1e-10, "cross_section_cm²": {"150 K": 6.1e-19, "450 K": 1.8e-17}, "its_activation_energy_near_300_K_eV": 0.08}}, "hole_capture": {"reaction": "Cl_C–Ga_Si(-2) + h⁺ → Cl_C–Ga_Si(-1)", "centre": "attractive", "energy_released_eV": {"HSE06": 3.12, "DD-r²SCAN": 3.3, "HISS": 3.52, "r²SCAN": 2.71}, "barrier_rests_on_an_extended_curve_in": "HSE06, DD-r²SCAN, HISS and r²SCAN", "barrier_on_the_curves_eV": {"HSE06": "over 2.5", "DD-r²SCAN": "over 2.5", "HISS": "over 2.5", "r²SCAN": "over 2.5"}, "Marcus's_barrier_eV": {"HSE06": "over 2.5", "DD-r²SCAN": "over 2.5", "HISS": "over 2.5", "r²SCAN": "over 2.5"}, "emitted_light_eV": {"HSE06": 2.58, "DD-r²SCAN": 2.71, "HISS": 2.88, "r²SCAN": 2.21}, "its_width_at_0_K_eV": {"HSE06": 0.47, "DD-r²SCAN": 0.5, "HISS": 0.52, "r²SCAN": 0.42}, "doubts_on_the_cross_section": "In HSE06 the capture releases over three times its relaxation energy, where one vibration gives far too little, and other routes usually take over. An attractive centre often captures much faster through its hydrogen-like states.", "direct_multiphonon_cross_section_at_300_K_cm²": {"HSE06": "under 1e-24", "DD-r²SCAN": "under 1e-24", "HISS": "under 1e-24", "r²SCAN": "under 1e-24"}, "in_HSE06": {"coupling_eV_per_u½Å": 0.0074, "coupling_taken_at": "Cl_C–Ga_Si(-1)", "Sommerfeld_factor_at_300_K": 27.0}}, "agreement_between_methods": {"the_level_lies": {"in the gap's upper half": "HSE06, DD-r²SCAN and HISS", "outside the gap": "r²SCAN"}, "the_lower_barrier_on_the_curves_is": {"the electron's": "HSE06, DD-r²SCAN, HISS and r²SCAN"}, "the_electron's_capture_is": {"not inverted": "HSE06, DD-r²SCAN, HISS and r²SCAN"}, "the_hole's_capture_is": {"inverted": "HSE06, DD-r²SCAN, HISS and r²SCAN"}, "range_of_λ_among_the_hybrids_as_percent_of_its_mean": 19}, "atoms_in_HSE06": {"orbital_that_takes_the_carrier": "By Löwdin's projections at x = 0.5 and one k-point, which can make like atoms differ, it has 30% on Si2 (mostly p), and 23% on the half of the atoms that is furthest from the defect.", "bonds_and_near_distances_that_change_most_Å_from_-1_to_-2": ["Si5–Si2 2.644 → 2.473", "Si4–Si2 2.639 → 2.477", "Cl1–Si2 2.419 → 2.574", "Si3–Si2 2.650 → 2.496", "Si5–C5 1.901 → 1.950", "Si4–C4 1.890 → 1.935"], "columns": "atom | place at x = 0, in Å from the defect's middle | move to x = 1, in Å | moments at x = 0 and 1, in μB | Bader charges likewise", "nearest_atoms": ["Cl1 | -0.95 -0.55 -0.38 | -0.01 0.01 0.00 | 0.02 0.00 | -0.83 -0.82", "Ga1 | 0.95 0.55 0.38 | -0.01 -0.01 -0.01 | 0.00 0.00 | 1.36 1.36", "C1 | 2.33 -0.56 -0.40 | 0.00 0.01 0.00 | 0.00 0.00 | -2.61 -2.62", "C2 | 0.67 2.30 -0.40 | 0.00 0.00 0.00 | 0.00 0.00 | -2.62 -2.62", "C3 | 0.68 0.40 2.30 | 0.00 0.01 0.00 | 0.00 0.00 | -2.63 -2.63", "Si1 | -2.65 0.53 0.37 | 0.01 0.00 -0.01 | 0.01 0.00 | 2.86 2.87", "Si2 | -0.87 -2.81 0.47 | 0.00 -0.14 0.05 | 0.25 0.00 | 2.46 1.96", "Si3 | -2.40 -4.96 0.27 | 0.05 0.03 0.02 | 0.06 0.00 | 2.85 2.83", "Si4 | 0.66 -4.95 0.28 | -0.05 0.03 0.03 | 0.07 0.00 | 2.84 2.81", "Si5 | -0.87 -4.08 2.79 | 0.00 0.00 -0.07 | 0.07 0.00 | 2.83 2.80", "C4 | 2.21 -5.83 -0.36 | -0.01 0.01 0.01 | 0.01 0.00 | -2.86 -2.85", "C5 | -0.86 -4.06 4.69 | 0.00 0.00 -0.02 | 0.01 0.00 | -2.86 -2.86"]}, "curves_in_HSE06": {"columns": "x | Q in u½Å | the cell's energy in eV above its own minimum, of Cl_C–Ga_Si(-1) | of Cl_C–Ga_Si(-2). Brackets mark a point that the curve leaves out, as one charge's electrons are changing their state there or before it, and a dash one that wasn't obtained.", "points": ["-2.96 | -3.14 | 2.626 | –", "-2.59 | -2.74 | 1.850 | –", "-1.36 | -1.44 | 0.490 | (1.093)", "-0.58 | -0.61 | 0.115 | 0.612", "0.00 | 0.00 | 0.000 | 0.304", "0.25 | 0.27 | 0.026 | 0.188", "0.50 | 0.53 | 0.107 | 0.091", "0.75 | 0.80 | 0.249 | 0.025", "1.00 | 1.06 | 0.454 | 0.000", "1.61 | 1.71 | (0.628) | 0.183", "2.07 | 2.20 | – | 0.632", "2.54 | 2.70 | – | 1.425", "3.02 | 3.20 | – | 2.624"]}, "host_crystal": {"primitive_cell_Å": ["3.0779 0.0000 0.0000", "-1.5390 2.6655 0.0000", "0.0000 0.0000 10.0772"], "supercell_matrix": [[0, 4, 0], [2, -1, -1], [-5, -2, 0]], "nearest_image_Å": 12.3, "means_over_directions_in_r²SCAN": {"optical_permittivity": 6.64, "static_permittivity": 10.0, "mean_longitudinal_optical_phonon_meV": 121}, "masses_of_one_band_and_valley_in_HSE06": {"electron": {"density_of_states": 0.35, "harmonic_mean": 0.34}, "hole": {"density_of_states": 1.6, "harmonic_mean": 0.68}}}, "notes_on_the_results": {"notes_with_values_in_HSE06_unless_they_name_another_method": ["In DD-r²SCAN, HISS and r²SCAN part of the carrier's orbital lies far from the defect's middle, so its values may depend on the cell's size.", "In r²SCAN the level lies outside the gap, so one of the two charges would give up its carrier to a band."]}, "run_times": ["HSE06 relaxation and search for lower electronic states in our DFT code, 3 runs (160 atoms): 23 to 27 s each on one H100.", "HSE06 in our DFT code: both charges' relaxations, the points of both curves, and the searches for lower electronic states (160 atoms): 191 s on one H100.", "HSE06 relaxation of the perfect supercell, and band edges in the primitive cell, in our DFT code (160 atoms): 12 s on one H200.", "HSE06 electron–phonon couplings with the band edges in our DFT code (160 atoms): 112 s on one H100.", "DD-r²SCAN in our DFT code: both charges' relaxations, the points of both curves, and the searches for lower electronic states (160 atoms): 195 s on one H100.", "DD-r²SCAN relaxation of the perfect supercell, and band edges in the primitive cell, in our DFT code (160 atoms): 15 s on one H100.", "HISS in our DFT code: both charges' relaxations, the points of both curves, and the searches for lower electronic states (160 atoms): 241 s on one H100.", "HISS relaxation of the perfect supercell, and band edges in the primitive cell, in our DFT code (160 atoms): 33 s on one H200.", "r²SCAN in our DFT code: both charges' relaxations, the points of both curves, and the searches for lower electronic states (160 atoms): 1,435 s on 32 vCPUs (AMD EPYC 9755).", "r²SCAN relaxation of the perfect supercell, and band edges in the primitive cell, in our DFT code (160 atoms): 17 s on 32 vCPUs (AMD EPYC)."]}